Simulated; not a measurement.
{"formula": "HfSnSi2O7", "space_group": "C2", "property": "point defect", "of": {"defect": "N on O's site", "site": ["O", "2b", 0, 0.6268, 0.5]}, "method": {"name": "r²SCAN supercell at one k-point, searched from several starting structures in PBEsol, relaxed in VASP, given its energies by single points in our DFT code, corrected for its size, and set against HSE06's band edges", "program": "VASP 6.6.1 for the supercells' structures, with our DFT code for their energies, our DFT code for the band edges and the permittivity, and pydefect 0.10.1 for the correction", "known_error": "Twenty-four acceptors' levels were 0.26 eV from measured ones on average, and mostly too deep; formation energies were 0.5 eV off for Schottky and Frenkel pairs, nearly all in halides, and a like calculation of neutral oxygen vacancies was 0.8 eV off. All those tests but the oxygen vacancies' had VASP's energies for the supercells, and not our DFT code's. The cells weren't relaxed again in our DFT code, which would usually change the energies only slightly. A capture's relaxation and emission peak are more sensitive to that."}, "notes": ["The remaining notes are on the crystal's structure and ground state.", "The gap in r²SCAN is typically 20 to 30% too narrow, by our tests."], "caution": "Some of these results are doubtful; see the notes after them.", "values": {"host_band_gap_eV": 4.16, "stable_charges": [1, -1], "further_charges_may_be_stable": true, "transition_levels": [{"charges": "+1/-1", "above_valence_band_eV": 1.51, "below_conduction_band_eV": 2.65}], "formation_energy_with_fermi_level_at_valence_band_top_eV": {"+1": null, "0": 2.05, "-1": 3.5}, "formation_energy_with_fermi_level_in_mid_gap_eV": 1.42, "growth_for_these_energies": {"favours_the_defect": "most", "chemical_potentials_from_elements_at_0_K_eV": {"N": -1.03, "O": -2.8}, "in_equilibrium_with": ["the phases into which the crystal would decompose, in its place", "N₂ gas at 1000 K and 1 bar", "elemental Sn", "solid SnO₂ from the Materials Project"]}, "capture_of_a_carrier": {"charge_before": 0, "captures": "electron", "zero_phonon_line_eV": 2.72, "relaxation_energy_eV": 1.24, "mean_phonon_energy_meV": 67, "huang_rhys_factor": null, "classical_barrier_to_nonradiative_capture_eV": 0.44, "emission_peak_if_radiative_eV": 1.48, "emission_width_at_300_K_eV": 0.73}}, "structure": {"cell": {"a": 7.013, "b": 8.667, "c": 4.661, "beta": 100.49}, "sites": [["Hf", "2a", 0, 0, 0], ["Sn", "2a", 0, 0.3931, 0], ["Si", "4c", 0.2111, 0.6812, 0.428], ["O", "2b", 0, 0.6268, 0.5], ["O", "4c", 0.1373, 0.1926, 0.2632], ["O", "4c", 0.1808, 0.8404, 0.2381], ["O", "4c", 0.2081, 0.0447, 0.7575]], "relaxed_in": "r²SCAN", "starting_structure": "a calculated one from the Open Quantum Materials Database"}, "ground_state": {"method": "r²SCAN", "program": "our DFT code", "energy_above_hull_meV_per_atom": 97, "magnetic_order": "none"}, "notes_on_the_results": {"notes": ["Charges from +1 to −1 were calculated, in a supercell of 88 atoms whose images lie 10.6 Å apart. There, at one mean-value k-point, away from Γ, VASP relaxed eleven defect structures with PBEsol, and then, with r²SCAN, the best at each charge that the defect held. A relaxation stops, often at its first step in the second functional, once it is predicted to gain under 4 meV more in the first or 8 meV in the second, and that gain is counted. One that runs out of steps may have up to 50 meV left. The size correction (after Kumagai and Oba) uses a static permittivity of 11 to 68 by axis. Of three sites it is on the one that is lowest at a charge of −1, by 0.17 and 0.35 eV in PBEsol. Its other charges were started only there, and on another site its levels may differ. Of the four sites that O has, only three were calculated.", "Aligned by the mean electrostatic potential, HSE06's valence-band top lies 0.46 eV below r²SCAN's, and its conduction-band bottom 0.28 eV above r²SCAN's, whose gap is 3.42 eV with the supercell's settings. These values leave out spin–orbit coupling, which narrows the ground state's gap by 0.04 eV. Unless it is said below, a deep level stays put while those edges move, so its depth changes by that edge's shift.", "The formation energies and levels are from single points in our DFT code with r²SCAN, at the same k-point, on the structures that VASP relaxed: the perfect cell's and the defect's at charges of +1, 0 and −1. The elements' energies are our DFT code's too, as the chemical potentials are. The structures, the spins, the orbitals that decide which states count and the relaxation that follows a capture are VASP's. So are r²SCAN's own gap and band edges above, and the energy by which the perfect crystal traps a carrier, which therefore compares only roughly with the energies here.", "The level (+1/−1) takes more than one electron at once, but there the charge 0 lies 0.07 eV higher, so near that a negative U isn't shown.", "At a charge of −1, it has 2 Si at 1.70 Å, where O had 2 Si at 1.65 Å, and lies 0.3 Å off the site. At a charge of +1, it has 2 Si at 1.72 Å and 1 Sn at 2.14 Å, where O had 2 Si at 1.65 Å, and lies 0.5 Å off the site.", "These energies put the crystal 97 meV per atom above its competing phases of other formulas, so it is taken as level with them, which narrows the chemical potentials' range or fixes them.", "At a charge of 0 the defect can capture an electron from the conduction-band bottom, which frees 2.72 eV. The atoms then move, by 6.7 amu^½ Å in mass-weighted distance, and give 1.24 eV to phonons, so the emission peaks at 1.48 eV. Of that relaxation, 0.36 eV is the correction for the cell's size, mostly for the ions' polarisation beyond it. The motion and its forces are only those within the cell. By the forces that set off that motion, the phonons' mean energy is 67 meV, and so the Huang–Rhys factor is 18. That makes the band 0.68 eV wide at half its height in the cold, and 0.73 eV at 300 K. The two states' parabolas cross 0.44 eV up, which is the classical barrier to capture without light. Any error in HSE06's gap passes into these energies. This capture is at the level (0/−1), 1.44 eV above the valence-band top and 2.72 eV below the conduction-band bottom. That isn't among the levels above, since the state at a charge of 0 misses being stable by 0.07 eV where it comes nearest. In that state, with one unpaired electron and 48% of the atoms' spin on one Sn, it has 2 Si at 1.72 Å and 1 Sn at 2.21 Å, where O had 2 Si at 1.65 Å, and lies 0.5 Å off the site. Stiff modes rule the phonons' mean energy, and far softer ones the atoms' motion, so that Huang–Rhys factor can't be trusted. The electron is taken from its band's edge, though by this method it first traps itself in this crystal, by 1.31 eV, which would lower the zero-phonon line by as much. In our tests in GaN, this method's emission peaks were 0.15 to 0.9 eV too low.", "N₂ and O₂ are taken as no richer than at 1000 K and 1 bar, and all else is at 0 K. With the Fermi level less than 0.67 eV below the conduction-band bottom its energy is below zero, so it would form until it had pushed the Fermi level back. No growth is in equilibrium with so unstable a crystal. Its own atoms' chemical potentials are on average 0.10 eV higher than those that are used, and one element's may be many times that, which would shift the formation energies, but not the levels.", "Only the nearest neighbours are listed, so longer bonds may be left out. HSE06 often makes so wide a gap too narrow, by a few tenths of an eV or, in the widest, by over 2 eV, so levels may lie further from one edge or both than is given, and one just inside the true gap may be missed. The edges' error also passes into the formation energies of charged states, and of those with a shallow or localised carrier.", "With two or more holes, this defect may have a lower structure than the search found, since the atoms around it can then bond or move in more ways than were tried. So the values that this is likeliest to change aren't given, and the others are for the structures that were found."]}, "run_times": {"this_property": ["Our DFT code, r²SCAN single point (11 atoms, 75 k-points): 14 s on 4 vCPUs (Intel Xeon).", "Our DFT code, HSE06 single point (11 atoms, 36 k-points): 23 s on 16 vCPUs (AMD EPYC).", "Our DFT code, r²SCAN single point with band energies (11 atoms, 196 k-points, bands at 4 k-points): 20 s on 4 vCPUs (Intel Xeon).", "Our DFT code, r²SCAN DFPT Γ-point phonons, permittivity and Born charges with their ground state (11 atoms, 75 k-points, further k-points of its own for the field's response): 23 s on 16 vCPUs (AMD EPYC).", "pydefect, finite-size charge corrections, 13 runs: 2 to 4 s each on 4 vCPUs (AMD EPYC), summing to 40 s.", "Our DFT code, r²SCAN single point, 4 runs (88 atoms, 1 k-point): from 50 s (charged cell) to 3.0 min (spin-polarised) on 4 vCPUs (Intel Xeon), summing to 6.4 min.", "Its runs, timed or not, include those on the perfect crystal, and any on an element, but not those behind its hull of competing phases."]}}